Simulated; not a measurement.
{"formula": "CaYMn2O6", "space_group": "Pmn2_1", "property": "relaxed structure and formation energy", "method": {"name": "r²SCAN+U (U = 1.7 eV on Mn)", "program": "dft", "known_error": "On oxides and halides with a U in our tests, it missed measured formation enthalpies by 0.03 eV per atom and volumes by 1% on average. Its competing phases and elements may have used any of our builds. Put on one zero, their energies agreed within 0.13 meV per atom in nine of ten, but about one magnetic run in fifty ended in another state."}, "notes": ["The hull is built from a list of measured and predicted phases of these elements, in the same method. Most of those were relaxed by a learned potential and then loosely by DFT, which in a few left the potential's cell as it was.", "The energies of the metals with a U, and of O₂, F₂ and Cl₂, each have a shift that is fitted to measured formation enthalpies.", "The states at the Fermi level are averaged over about 0.1 eV.", "A label such as O1 counts that element's sites, in the structure's order.", "The formation energy is relative to fcc Ca, hcp Y (ferromagnetic in r²SCAN, unlike the real metal; the moments lower that metal by about 40 meV per Y atom), Mn's fitted energy and O₂'s fitted energy.", "The relaxed crystal is itself among the listed phases, one from the Materials Project.", "r²SCAN+U can choose the wrong magnetic order, or give one to a crystal that really has none."], "caution": "Some of these results are doubtful; see the notes after them.", "values": {"formation_energy_eV_per_atom": -2.809, "energy_above_hull_meV_per_atom": 0, "band_gap_eV": 0.0, "states_at_fermi_level_per_eV_per_atom": 0.14, "unenhanced_sommerfeld_coefficient_mJ_per_K2_per_mol_of_atoms": 0.34, "density_g_per_cm3": 5.15, "volume_Å3_per_atom": 10.8, "magnetic_order": "ferromagnetic", "kind_of_order_is_decided_in_this_method": true, "net_moment_μB_per_formula_unit": 7.0, "dimensions_of_bonding": 3, "is_polar": true, "nearest_neighbours_Å": {"Mn–O": 1.93, "Y–O": 2.26, "Ca–O": 2.31}, "neighbours": {"Ca": "8 O at 2.31 to 2.62 Å [1 more O at 3.05 Å]", "Y": "8 O at 2.26 to 2.62 Å [1 more O at 3.11 Å]", "Mn": "6 O at 1.93 to 1.98 Å [MnO₆ octahedron]", "O1 and O2": "2 Mn at 1.93 to 1.94 Å (149 to 152° apart), 1 Y at 2.26 to 2.30 Å and 1 Ca at 2.31 to 2.40 Å", "O3": "2 Mn at 1.95 and 1.96 Å (149° apart), 1 Y at 2.30 Å and 2 Ca at 2.55 and 2.62 Å", "O4": "2 Mn at 1.96 and 1.98 Å (154° apart), 1 Ca at 2.35 Å and 2 Y at 2.46 and 2.62 Å"}, "shortest_distances_of_other_pairs_Å": {"Y–Mn": 3.06, "Ca–Mn": 3.07, "Ca–Y": 3.67, "Mn–Mn": 3.73}, "lowest_mixture_of_other_formulas": [{"formula": "CaY2Mn3O9", "space_group": "Pnma", "share_of_atoms": 0.5, "formation_energy_eV_per_atom": -2.889, "structure_is_by_analogy": true}, {"formula": "Ca2YMn3O9", "space_group": "Pnma", "share_of_atoms": 0.5, "formation_energy_eV_per_atom": -2.729, "structure_is_from": "the Materials Project"}], "energy_above_that_mixture_meV_per_atom": 0}, "structure": {"cell": {"a": 7.469, "b": 5.467, "c": 5.291}, "sites": [["Ca", "2a", 0, 0.1992, 0], ["Y", "2a", 0, 0.6884, 0.4744], ["Mn", "4b", 0.25, 0.2459, 0.4887], ["O", "2a", 0, 0.2776, 0.5707], ["O", "2a", 0, 0.7734, 0.8932], ["O", "4b", 0.2022, 0.9499, 0.2901], ["O", "4b", 0.2062, 0.4605, 0.1988]], "relaxed_in": "r²SCAN+U (U = 1.7 eV on Mn)", "before_relaxation": {"source": "a calculated one from the Materials Project", "space_group": "Pc", "cell": {"a": 5.238, "b": 5.425, "c": 9.475, "beta": 123.13}, "sites": [["Ca", "2a", 0, 0.1985, 0], ["Y", "2a", 0.4643, 0.3094, 0.4968], ["Mn", "2a", 0.236, 0.2461, 0.749], ["Mn", "2a", 0.7347, 0.249, 0.2486], ["O", "2a", 0.0854, 0.0525, 0.298], ["O", "2a", 0.3953, 0.4588, 0.2019], ["O", "2a", 0.4869, 0.0484, 0.6958], ["O", "2a", 0.581, 0.2797, 0.0123], ["O", "2a", 0.8716, 0.226, 0.4853], ["O", "2a", 0.9918, 0.4604, 0.8001]]}}, "notes_on_the_results": {"notes": ["DFT reaches this structure both by itself and after a learned potential has taken the relaxation's first steps. No distortion of lower symmetry was looked for, except any that an order of spins or orbitals brings, so the crystal may be unstable against one.", "The crystal's relaxation began in space group Pc with 20 atoms in the primitive cell, and ended within 0.03 Å of the higher symmetry of space group Pmn2_1.", "Through its 8 O, Ca shares faces with 2 Mn, edges with 4 Y and 4 Mn, and corners with 4 Ca, 2 Y and 2 Mn. Through its 8 O, Y shares faces with 2 Mn, edges with 4 Ca and 4 Mn, and corners with 2 Ca, 4 Y and 2 Mn. Through its 6 O, Mn shares faces with 1 Ca and 1 Y, edges with 2 Ca and 2 Y, and corners with 1 Ca, 1 Y and 6 Mn (Mn–O–Mn 149 to 154°).", "Another structure of this formula, one built by analogy with a form of CaNdMn₂O₆, in space group Pmc2_1, lies 1 meV per atom below the crystal, which counts as a tie, and has nearly the same volume.", "Occupations of the d shells' natural orbitals, out of 1 for each spin, with U = 1.7 eV on Mn: Mn, majority 1.00, 0.99 × 2, 0.68, 0.60 and minority 0.24, 0.23, 0.11, 0.10, 0.09.", "The electrons with a U may settle in several states, and this is the lowest that a search found in this cell.", "Its electrons could fill whole bands, but these overlap the next by at least 1.54 eV.", "The crystal comes out as a metal with its U, which suits insulators: a U favours moments, and an order of charges or orbitals that would open a gap can be missed."]}, "run_times": {"relaxation_and_ground_state": ["The learned potential PET-OMat, first guess at the structure, which DFT may not use (20 atoms): 13 s on 4 vCPUs (AMD EPYC).", "r²SCAN+U single point, 18 runs (20 atoms, spin-polarised): from 14 s (24 k-points, light settings) to 38 s (48 k-points) on 4 vCPUs (AMD EPYC), summing to 8.5 min.", "r²SCAN+U single point, 25 runs (spin-polarised): from 15 s (20 atoms, 150 k-points, light settings) to 7.5 min (40 atoms, 75 k-points, light settings) on 16 vCPUs, summing to 27 min.", "r²SCAN+U search for the lowest filling of the orbitals, 3 runs (20 atoms, 12 k-points, spin-polarised, light settings): 19 to 34 s each on 4 vCPUs (AMD EPYC), summing to 83 s.", "r²SCAN+U relaxation, 10 runs (spin-polarised): from 29 s (20 atoms, 75 k-points, 6 steps) to 13 min (40 atoms, 100 k-points, 16 steps) on 16 vCPUs, summing to 34 min.", "r²SCAN+U single point with band energies, 2 runs (20 atoms, 400 k-points, spin-polarised): 49 s (bands at 20 k-points) and 1.7 min (bands at 311 k-points) on 16 vCPUs (AMD EPYC).", "Together these used 18 vCPU-hours."]}}